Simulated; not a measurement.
{"material": "amorphous Al₉₅Hf₅ oxide", "nominal_atomic_percent": {"Al": 37.62, "Hf": 1.98, "O": 60.4}, "how_its_cells_were_made": "The learned potential PET-MAD-S 1.6 cooled 6 melts of about 101 atoms (starting temperature 3000 to 3400 K) at 66 to 76 K/ps, with its pressure corrected to DFT's, to 45% of their starting temperature, and then to 300 K in a few ps. VASP, in r²SCAN+rVV10 without spin, then relaxed each glass's atoms and volume at 0 K. Springs kept the hot anions from pairing. So fast a quench leaves more disorder than a real glass has, and the composition may really crystallise or unmix.", "cell": "Number 4 of 6. One cell's values scatter about the glass's.", "atoms_in_the_cell": {"Al": 38, "Hf": 2, "O": 61}, "structure": {"method": "A learned potential's quench, last relaxed in r²SCAN+rVV10 by our DFT code.", "cubic_cell_side_angstrom": 10.186, "positions_angstrom": {"Al": [[6.04, 2.6, 2.78], [4.05, 3.43, 8.21], [9.34, 7.04, 6.05], [1.66, 2.31, 8.8], [3.2, 0.17, 6.45], [9.49, 3.69, 6.53], [8.45, 2.7, 4.03], [7.99, 2.96, 0.92], [1.13, 8.76, 5.29], [2.41, 2.99, 5.81], [3.15, 7.19, 1.31], [6.66, 0.23, 0.46], [6.97, 7.84, 4.65], [0.76, 6.61, 3.05], [0.11, 8.02, 0.56], [0.45, 1.19, 4.14], [6.56, 4.11, 8.23], [7.4, 7.5, 0.42], [0.26, 1.0, 0.52], [3.51, 1.5, 3.93], [1.42, 5.1, 7.23], [2.03, 7.24, 8.68], [6.69, 4.88, 5.03], [4.75, 8.61, 8.94], [5.98, 0.32, 4.62], [4.09, 6.06, 6.57], [0.39, 9.71, 7.98], [5.74, 0.9, 7.49], [8.58, 10.18, 5.97], [5.54, 4.81, 0.56], [6.53, 6.83, 7.68], [4.11, 10.14, 1.8], [9.02, 9.12, 2.74], [0.48, 3.74, 1.94], [8.27, 5.6, 2.53], [8.3, 1.64, 8.59], [2.95, 2.8, 1.18], [3.86, 7.88, 4.05]], "Hf": [[9.4, 5.21, 9.16], [3.85, 4.89, 3.24]], "O": [[0.4, 7.14, 4.78], [2.72, 2.0, 7.28], [4.39, 9.97, 7.81], [3.75, 8.53, 2.32], [3.37, 7.74, 9.74], [9.96, 2.33, 2.97], [6.84, 3.7, 10.02], [9.71, 8.75, 6.42], [1.66, 9.67, 6.83], [9.33, 1.56, 5.29], [8.27, 4.0, 5.24], [1.07, 0.7, 9.17], [9.3, 7.41, 2.39], [3.21, 4.42, 6.93], [8.01, 9.26, 4.26], [8.21, 3.23, 7.79], [1.14, 2.49, 0.71], [7.76, 3.71, 2.57], [5.67, 4.09, 3.87], [7.56, 7.37, 6.28], [9.39, 4.18, 0.67], [6.43, 7.95, 9.21], [2.88, 1.23, 2.13], [1.22, 5.71, 9.02], [5.97, 5.18, 6.64], [6.98, 5.99, 1.26], [4.86, 7.38, 7.47], [4.94, 4.8, 9.02], [2.33, 6.71, 7.0], [0.31, 9.67, 3.87], [4.34, 5.89, 1.45], [5.01, 0.86, 3.08], [6.85, 1.65, 1.46], [4.71, 3.4, 1.67], [2.88, 8.97, 4.97], [7.53, 9.07, 1.31], [4.97, 9.87, 0.3], [9.17, 0.53, 7.64], [7.39, 6.24, 4.01], [0.74, 8.37, 9.07], [1.98, 1.38, 4.89], [9.76, 5.61, 7.01], [3.16, 2.85, 9.6], [10.09, 9.66, 1.29], [7.54, 5.65, 8.5], [6.83, 0.23, 6.26], [6.98, 1.75, 4.09], [1.38, 7.12, 1.32], [5.52, 2.65, 7.65], [0.94, 3.95, 5.76], [10.01, 5.1, 2.92], [5.5, 8.71, 4.39], [9.02, 7.04, 10.02], [2.58, 6.56, 3.34], [3.39, 3.24, 4.36], [8.91, 1.68, 0.03], [2.22, 4.12, 2.15], [6.83, 0.74, 8.93], [4.47, 0.96, 5.46], [0.51, 3.51, 8.13], [4.44, 6.29, 4.82]]}}, "density": {"method": "The volume that VASP's r²SCAN+rVV10 gave after the learned potential's quench.", "known_error": "It was 4% from the measured density (root mean square) in 45 oxide glasses and dense films.", "g_per_cm3": 3.71}, "thermal_conductivity": {"method": "Calculated by the harmonic theory of Allen and Feldman, in r²SCAN+rVV10 without spin, by our plane-wave PAW DFT code. That relaxed the cell's atoms again at its volume, to 0.003 eV/Å, and found its force constants by perturbation theory, at 500 eV and Γ. They were interpolated to 4×4×4 wavevectors, with the long-ranged forces of the Born charges. A mode's diffusivity sums its couplings to the others by the heat flux, and we gave that sum's delta function a Gaussian's standard deviation of 1.5 meV, which is four spacings of the lower half of the modes. The modes have Bose–Einstein statistics, and the structure is frozen at every temperature. Anharmonicity, the long free paths of sound waves, any electrons' heat and a film's interfaces are left out.", "known_error": "It usually reads low, and it failed its check on films. For about 55 bulk oxide glasses at room temperature, it gave a median 0.8 of the measured value, and 0.65 to 1.1 for eight in ten. About a quarter of those were measured as diffusivities, which we multiplied by our own heat capacities. For 19 oxide and nitride films the median was 0.8 too, but that range was 0.5 to 1.6, and it predicted the changes between one laboratory's films no better than assuming none. In–Zn and In–Ga–Zn oxides read 0.45 to 0.75, and no oxide of Hf or Zr could be checked. Other temperatures are nearly unchecked, and the cold values can be much lower still, as Si₃N₄'s was at 100 K.", "cautions": ["Some of these results are doubtful; see the notes after them."], "at_300_k_w_per_m_k": 1.53, "along_x_y_and_z_at_300_k_w_per_m_k": [1.65, 1.43, 1.5], "by_temperature_w_per_m_k": {"100 K": 0.532, "150 K": 0.881, "200 K": 1.16, "250 K": 1.37, "300 K": 1.53, "400 K": 1.73, "500 K": 1.84, "600 K": 1.91}, "notes_on_the_results": {"cautions": ["In this cell, halving or doubling the Gaussian changes the value at 100 K by 10%."]}}, "dielectric_response": {"method": "Perturbation theory in r²SCAN+rVV10 by our DFT code, on a shifted 2×2×2 mesh, with the ions' part from the harmonic modes at Γ. One soft mode can dominate that part in a cell.", "known_error": "These weren't themselves checked against measurements. In 356 oxide cells both constants were a median 2% above those of a method in VASP, whose static constant erred by about 25% against measured oxides. That one was 1.6 to 1.8 times too high for five of nine films with much La or Zr, and only 0.4 to 0.6 of the four highest measured constants, those of Nb₂O₅, SrTa₂O₆, LaLuO₃ and a bismuth borate.", "electronic_dielectric_constant": 2.95, "static_dielectric_constant": 9.73, "mean_born_charges_e": {"Al": 2.82, "Hf": 4.44, "O": -1.9}}, "run_times": ["r²SCAN+rVV10 relaxation, perturbation theory with a field and Allen–Feldman sums in our DFT code (101 atoms): 355 s on 16 vCPUs (AMD EPYC)."]}